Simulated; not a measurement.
{"formula": "Tm15S22", "space_group": "C2/m", "property": "relaxed structure and formation energy", "method": {"name": "r²SCAN", "program": "our DFT code", "known_error": "On compounds of trivalent lanthanides with 4f in the core in our tests, it missed measured volumes by 1.5% and five formation enthalpies by 0.1 eV per atom on average. Its competing phases and elements may have used any of our builds. Put on one zero, their energies agreed within 0.13 meV per atom in nine of ten, but about one magnetic run in fifty ended in another state."}, "notes": ["The hull is built from a list of measured and predicted phases of these elements, in the same method. Most of those were relaxed by a learned potential and then loosely by DFT, which in a few left the potential's cell as it was.", "The states at the Fermi level are averaged over about 0.1 eV.", "A label such as Tm1 counts that element's sites, in the structure's order.", "The formation energy is relative to hcp Tm (taken without spin, though weak 5d moments would lower that metal by about 25 meV per atom in r²SCAN with 4f frozen) and orthorhombic S₈.", "Our list of phases has no other structure of this formula, so none was compared.", "Tm is calculated as trivalent, with its 4f electrons held in the core, so their moment and levels are left out. Its PAW file is pslibrary's, regenerated with an added f projector that was set by agreement with VASP.", "Holding 4f in the core leaves false steps in formation energy from one lanthanide to the next. The energy above the hull mostly cancels these steps. A frozen 4f shell overstates the lanthanides' contraction."], "values": {"formation_energy_eV_per_atom": -2.388, "energy_above_hull_meV_per_atom": 13, "band_gap_eV": 0.0, "states_at_fermi_level_per_eV_per_atom": 0.06, "unenhanced_sommerfeld_coefficient_mJ_per_K2_per_mol_of_atoms": 0.15, "density_g_per_cm3": 6.55, "volume_Å3_per_atom": 22.19, "magnetic_order_without_4f_moments": "none", "dimensions_of_bonding": 3, "is_polar": false, "nearest_neighbours_Å": {"Tm–S": 2.57}, "neighbours": {"Tm1, Tm2, Tm5, Tm6 and Tm8": "6 S at 2.57 to 2.74 Å [TmS₆ octahedron, angles 80 to 105°]", "Tm3": "8 S at 2.77 to 2.94 Å", "Tm4": "7 S at 2.65 to 2.86 Å", "Tm7": "8 S (7 at 2.75 to 2.91 and 1 at 3.58 Å)", "S1, S4, S6 and S7": "4 Tm at 2.62 to 2.82 Å", "S2, S5, S9 and S11": "5 Tm at 2.68 to 2.94 Å", "S3 and S8": "5 Tm at 2.74 to 2.91 Å", "S10": "4 Tm (1 at 2.57, 2 at 2.59 and 1 at 3.58 Å)"}, "shortest_distances_of_other_pairs_Å": {"Tm–Tm": 3.69}, "lowest_mixture_of_other_formulas": [{"formula": "Tm2S3", "space_group": "Ia-3", "share_of_atoms": 0.901, "formation_energy_eV_per_atom": -2.407, "structure_is_from": "the Materials Project"}, {"formula": "Tm5S6", "space_group": "C2/m", "share_of_atoms": 0.099, "formation_energy_eV_per_atom": -2.353, "structure_is_from": "Alexandria"}], "energy_above_that_mixture_meV_per_atom": 13}, "measured": ["Measured at an unlisted temperature: a = 38.310 Å, b = 3.834 Å, c = 11.103 Å and β = 90.92° (Yan and Franzen, Journal of the Less-Common Metals 168, 377, 1991; COD 1540762). The relaxed volume is 0.7% larger. In the measured cell, the relaxed fractional coordinates put every atom within 0.05 Å of its measured place.", "Measured: volume 22.04 Å³/atom (diffraction)."], "structure": {"cell": {"a": 38.459, "b": 3.834, "c": 11.136, "beta": 90.78}, "sites": [["Tm", "2a", 0, 0, 0], ["Tm", "4i", 0.0684, 0, 0.3575], ["Tm", "4i", 0.1053, 0, 0.0121], ["Tm", "4i", 0.2015, 0, 0.9451], ["Tm", "4i", 0.2657, 0, 0.3536], ["Tm", "4i", 0.343, 0, 0.6924], ["Tm", "4i", 0.3662, 0, 0.3402], ["Tm", "4i", 0.4598, 0, 0.2709], ["S", "4i", 0.0068, 0, 0.2388], ["S", "4i", 0.0906, 0, 0.7536], ["S", "4i", 0.1333, 0, 0.4626], ["S", "4i", 0.1668, 0, 0.1512], ["S", "4i", 0.1864, 0, 0.6933], ["S", "4i", 0.2551, 0, 0.121], ["S", "4i", 0.2798, 0, 0.5927], ["S", "4i", 0.3525, 0, 0.0908], ["S", "4i", 0.4067, 0, 0.7928], ["S", "4i", 0.4478, 0, 0.4975], ["S", "4i", 0.4511, 0, 0.0294]], "relaxed_in": "r²SCAN", "before_relaxation": {"source": "a measured one from the Crystallography Open Database", "space_group": "C2/m", "cell": {"a": 38.31, "b": 3.834, "c": 11.103, "beta": 90.92}, "sites": [["Tm", "2a", 0, 0, 0], ["Tm", "4i", 0.0686, 0, 0.3582], ["Tm", "4i", 0.1048, 0, 0.0106], ["Tm", "4i", 0.2012, 0, 0.9432], ["Tm", "4i", 0.2655, 0, 0.3529], ["Tm", "4i", 0.3428, 0, 0.6946], ["Tm", "4i", 0.3667, 0, 0.3428], ["Tm", "4i", 0.4607, 0, 0.274], ["S", "4i", 0.0072, 0, 0.2384], ["S", "4i", 0.09, 0, 0.7514], ["S", "4i", 0.134, 0, 0.4618], ["S", "4i", 0.1668, 0, 0.1494], ["S", "4i", 0.1862, 0, 0.6922], ["S", "4i", 0.2551, 0, 0.1201], ["S", "4i", 0.2799, 0, 0.5916], ["S", "4i", 0.353, 0, 0.0922], ["S", "4i", 0.407, 0, 0.7939], ["S", "4i", 0.4473, 0, 0.497], ["S", "4i", 0.4511, 0, 0.0321]]}}, "notes_on_the_results": {"notes": ["DFT reaches this structure both by itself and after a learned potential has taken the relaxation's first steps. No distortion of lower symmetry was looked for, except any that an order of spins or orbitals brings, so the crystal may be unstable against one.", "Through its 6 to 8 S, each Tm shares faces with 0 to 3 Tm, edges with 6 to 8 Tm, and corners with 5 to 7 Tm.", "The relaxed crystal is itself among the listed phases, one from the Materials Project, and the Materials Project or the COD lists a sample in its space group.", "No lower state came from starting with parallel spins.", "Its Fermi level lies about 0.6 eV above a gap of about 1.4 eV, with 1 electron between them for every 37 atoms."]}, "run_times": {"relaxation_and_ground_state": ["The learned potential PET-OMat, first guess at the structure, which DFT may not use (37 atoms): 8 s on 4 vCPUs (Intel Xeon).", "Our DFT code, r²SCAN single point, 7 runs (37 atoms): from 13 s (60 k-points, light settings) to 55 s (160 k-points, spin-polarised) on 16 vCPUs (AMD EPYC), summing to 3.2 min.", "Our DFT code, r²SCAN relaxation, 2 runs (37 atoms): 24 s (40 k-points, 4 steps) and 43 s (60 k-points, 7 steps) on 16 vCPUs (AMD EPYC).", "Our DFT code, r²SCAN single point with band energies (37 atoms, 60 k-points, bands at 111 k-points): 47 s on 16 vCPUs (AMD EPYC).", "Together these used 82 vCPU-minutes."]}}